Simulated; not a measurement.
{"formula": "K3LiPb2O6", "space_group": "C2/m", "property": "refractive index and optical absorption", "method": {"name": "r²SCAN by independent particles, moved to HSE06's gap, without excitons, local fields, phonons or spin–orbit coupling", "program": "dft", "known_error": "In our tests on 54 crystals with direct gaps over 1.2 eV, it missed the refractive index measured below the gap by 3% on average, while Abbe numbers were about a quarter too high, and absorption near the edge was often only half the measured."}, "notes": ["If p, d or f levels of Pb form a band edge, spin–orbit coupling mixes them, which can brighten a weak or forbidden transition, though not one that parity forbids.", "The onsets share the error of HSE06's gap. In our tests on 150 semiconductors to which it gave 1 to 4 eV, HSE06 missed the measured gap by 0.3 eV on average, and was up to about 1 eV too narrow in ionic ones.", "The remaining notes are on the crystal's structure and ground state.", "The gap in r²SCAN is typically 20 to 30% too narrow, by our tests."], "structure": {"cell": {"a": 5.774, "b": 10.045, "c": 6.4, "beta": 107.22}, "sites": [["K", "2a", 0, 0, 0], ["K", "4g", 0, 0.3431, 0], ["Li", "2d", 0, 0.5, 0.5], ["Pb", "4h", 0, 0.167, 0.5], ["O", "4i", 0.2161, 0, 0.6872], ["O", "8j", 0.2399, 0.3242, 0.6938]], "relaxed_in": "r²SCAN", "starting_structure": "a calculated one from the Alexandria database"}, "values": {"refractive_index_at_long_wavelengths": 1.98, "electronic_permittivity": 3.94, "refractive_index_at_589_nm": 2.07, "refractive_index_at_589_nm_by_polarisation": {"perpendicular to the ab plane": 2.0, "along b": 2.1, "along a": 2.1}, "birefringence_at_long_wavelengths": 0.094, "birefringence_at_589_nm": 0.109, "abbe_number": 14, "onset_of_direct_absorption_at_1_per_μm_eV": 3.14, "onset_above_band_gap_eV": 0.31, "onset_of_direct_absorption_at_10_per_μm_eV": 3.57, "direct_absorption_at_589_nm_per_μm": 0, "efficiency_of_an_ideal_solar_cell_0.5_μm_thick_by_direct_absorption_percent": 3.3}, "ground_state": {"method": "r²SCAN", "program": "dft", "energy_above_hull_meV_per_atom": 0, "magnetic_order": "none"}, "notes_on_the_results": {"notes": ["Every transition is moved up by 0.80 eV, which makes the least direct gap 2.93 eV, as in HSE06. The band gap in HSE06 is 2.83 eV, and without phonons nothing is absorbed between the two.", "The transition across r²SCAN's least direct gap, at Γ, is forbidden or nearly so: its Kane energy 2|p|²/m is under 0.01 eV. The first transition at that point whose mean Kane energy is 1 eV or more lies 0.22 eV higher.", "The polarisations' onsets lie close together: their spread, from where one reaches 1 per μm to where all do, is 0.06 eV.", "Up to 10 eV, the mean ε₂, smoothed by 0.1 eV, has 5 peaks, of which the lowest in energy and the most prominent are 2.6 at 4.3 eV, 2.9 at 5.5 eV, 4.9 at 8.0 eV and 3.4 at 8.8 eV.", "Sunlight (AM1.5G) offers 2.9 mA/cm² above the band gap of 2.83 eV, of which a film 500 nm thick on a mirror, with no reflection at its front, absorbs 1.4 by direct transitions. With only the radiative loss of a perfect absorber with that gap, a film's efficiency would be 3.3%."]}, "run_times": {"this_property": ["HSE06 single point with band energies (12 atoms, 4×4×4 k-mesh, bands at 1 k-point): 15 s on 16 vCPUs (AMD EPYC).", "r²SCAN single point with independent-particle optics (12 atoms, 100 k-points, 85 bands, k·p interpolation between the k-points): 39 s on 4 vCPUs (AMD EPYC).", "r²SCAN single point with independent-particle optics (12 atoms, 100 k-points, 1 k-point for the optics, 18 empty bands): 14 s on 4 vCPUs (AMD EPYC).", "Together these used 7.5 vCPU-minutes."]}}